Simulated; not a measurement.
{"material": "amorphous Ti₇₉Zn₂₁ oxide", "family": "optical oxide films and glasses", "design": {"base": "Ti", "second": "Zn", "second_percent": 21, "third": null, "third_percent": 0, "fourth": null, "fourth_percent": 0}, "nominal_atomic_percent": {"O": 64.16, "Ti": 28.32, "Zn": 7.53}, "method": "One cell of this glass, which learned potentials quenched from the melt and DFT then relaxed. One cell's values scatter about the glass's. Springs kept the hot anions from pairing. So fast a quench leaves more disorder than a real glass has, and the composition may really crystallise or unmix. VASP then calculated the cells in r²SCAN+rVV10 at one k-point, without spin. A cell counts as relaxed if no force is over 0.15 eV/Å. A learned potential proposes how the ions follow a strain or a field, and directions in which it slides are pinned. That can leave one cell's modulus a fifth too high. The moduli are Voigt's averages, an upper bound. Neighbours are counted within 1.32 times the cation's usual distance to its three nearest anions, and their means are over the cations. The mean bond length averages each kind of bond's median. The formation energy is from the elements' crystals and molecules, whose runs had their own cutoff and k-meshes, with no correction. The electrons' responses are plain r²SCAN's. The spectrum is of independent electrons on a finer mesh, with the empty bands raised by HSE06's shift. Tauc's line is fitted where α is 30,000 to 200,000 per cm, and no gap is given where it ends well below the cells' lowest transitions. The index is at 633 nm, from ε∞ in a finite field, with that spectrum's dispersion.", "check_against_measurements": {"summary": "Against measurements on dense films and bulk glasses of oxides and oxynitrides, this method's mean error, and its root-mean-square error in a change, were: density 1% low and 5% (45 cases); Young's modulus 18% low and 21% (29 cases); index 1% high and 3% (34 cases); dielectric constant κ 3% low and 37% (76 cases); Tauc gap 13% low and 23% (31 cases, and 1 with no value). Over amorphous materials of all sorts, they were 1% high and 2% for 50 bond lengths, and 1% high and 13% for 53 coordination numbers. No formation energy or thermal conductivity was compared.", "properties": {"density": {"bar": "met", "least_change_taken_as_resolved": "12%"}, "Young's modulus": {"bar": "missed, with an error in a change of 21% (23% among films), against a bar of 11% and 64% for predicting no change", "least_change_taken_as_resolved": "26%"}, "refractive index": {"bar": "missed, with an error in a change of 4.1% among films, against a bar of 3.5% and 19% for predicting no change", "least_change_taken_as_resolved": "7%"}, "dielectric constant κ": {"bar": "missed, with an error in a change of 37% (45% among films), against a bar of 15% and 90% for predicting no change", "least_change_taken_as_resolved": "57%"}, "Tauc gap": {"bar": "missed, with an error in a change of 23%, against a bar of 9% and 39% for predicting no change", "least_change_taken_as_resolved": "26%"}, "mean bond length": {"bar": "missed, with an error in a change of 2.7% among films, against a bar of 2% and 22% for predicting no change", "least_change_taken_as_resolved": "4%"}, "mean coordination number": {"bar": "missed, with an error in a change of 13% (15% among films), against a bar of 10% and 69% for predicting no change", "least_change_taken_as_resolved": "17%"}}}, "atoms_in_the_cell": {"O": 63, "Ti": 28, "Zn": 7}, "density_g_per_cm3": 4.266, "mean_coordination": 5.514, "mean_bond_length_angstrom": 1.956, "formation_energy_ev_per_atom": -3.063, "static_dielectric_constant": 30.806, "refractive_index": 2.389, "tauc_gap_ev": 4.023, "electronic_dielectric_constant": 5.371, "hse06_gap_between_levels_at_gamma_ev": 4.151, "failures": ["It gave no elastic constants. They came out unstable, which this method's noise can cause."], "structure_from_the_learned_potential": {"cubic_cell_side_angstrom": 10.292, "positions_angstrom": {"O": [[8.795, 7.41, 7.516], [8.504, 9.442, 2.698], [4.374, 3.517, 3.55], [9.263, 1.603, 3.391], [0.655, 7.385, 6.183], [4.557, 0.601, 3.439], [4.444, 7.063, 1.101], [6.209, 8.265, 9.824], [3.038, 4.881, 6.323], [5.85, 5.618, 10.218], [6.77, 5.07, 2.754], [6.788, 1.949, 9.932], [1.41, 3.274, 0.422], [5.986, 5.372, 5.505], [8.079, 4.317, 9.916], [8.342, 10.13, 0.319], [6.271, 9.932, 7.817], [3.101, 7.408, 6.169], [1.392, 3.498, 3.428], [9.218, 1.946, 0.784], [5.334, 3.527, 0.899], [9.786, 2.635, 8.884], [0.641, 8.803, 4.035], [8.279, 4.82, 7.043], [1.104, 0.896, 2.255], [2.938, 6.237, 8.837], [3.301, 3.833, 9.32], [9.462, 4.176, 2.126], [5.734, 3.763, 7.878], [1.992, 6.139, 3.548], [1.25, 9.848, 6.655], [8.419, 7.404, 0.276], [2.106, 0.673, 4.409], [2.235, 2.117, 7.844], [4.327, 1.234, 9.388], [3.493, 1.602, 1.406], [0.289, 9.033, 0.981], [3.737, 8.765, 9.2], [9.881, 4.91, 4.85], [3.311, 8.708, 3.796], [4.59, 6.275, 3.359], [6.518, 1.97, 2.605], [3.222, 4.951, 1.496], [0.266, 5.453, 10.234], [4.051, 2.199, 5.817], [9.02, 10.194, 8.142], [5.809, 8.049, 5.04], [5.673, 6.695, 8.004], [0.542, 5.138, 7.349], [6.249, 0.51, 5.265], [0.782, 2.163, 5.792], [5.754, 10.109, 0.891], [0.803, 8.153, 8.814], [7.747, 1.937, 7.337], [8.833, 9.496, 5.675], [6.949, 3.017, 4.867], [9.859, 6.808, 2.588], [1.648, 0.451, 9.767], [6.702, 7.752, 2.524], [2.917, 9.117, 1.467], [8.302, 6.926, 4.789], [1.87, 6.997, 0.858], [3.655, 9.886, 6.113]], "Ti": [[5.196, 5.287, 1.708], [10.074, 8.861, 7.45], [7.258, 8.771, 1.07], [2.074, 6.193, 7.163], [1.992, 8.724, 5.345], [6.388, 3.858, 9.646], [4.658, 7.05, 9.458], [7.513, 0.314, 6.66], [9.6, 0.394, 1.747], [0.345, 5.178, 3.318], [9.42, 6.055, 6.334], [2.506, 1.183, 6.245], [5.524, 1.631, 1.176], [6.59, 6.57, 3.894], [2.836, 0.18, 2.646], [2.188, 5.059, 10.274], [9.174, 8.51, 4.145], [5.208, 9.908, 9.288], [2.658, 2.04, 9.712], [9.741, 3.749, 0.312], [6.833, 4.022, 6.403], [3.092, 7.272, 2.37], [1.84, 9.031, 10.112], [10.149, 7.183, 0.866], [4.894, 9.573, 4.819], [5.353, 2.176, 4.305], [0.647, 1.899, 3.96], [8.512, 1.357, 9.283]], "Zn": [[7.492, 7.035, 8.84], [7.947, 3.269, 3.042], [4.956, 6.858, 6.304], [2.855, 3.201, 2.251], [3.47, 5.028, 4.452], [0.313, 3.203, 7.291], [3.84, 3.5, 7.421]]}}, "structure_relaxed_by_dft": {"cubic_cell_side_angstrom": 10.298, "positions_angstrom": {"O": [[8.789, 7.354, 7.529], [8.5, 9.484, 2.682], [4.382, 3.523, 3.538], [9.277, 1.614, 3.389], [0.616, 7.415, 6.165], [4.54, 0.583, 3.473], [4.489, 7.09, 1.157], [6.205, 8.285, 9.85], [3.217, 5.024, 6.364], [5.835, 5.623, 10.23], [6.772, 5.068, 2.773], [6.82, 1.957, 9.932], [1.429, 3.279, 0.444], [6.164, 5.359, 5.566], [8.097, 4.341, 9.886], [8.332, 10.149, 0.327], [6.263, 9.961, 7.837], [3.052, 7.487, 6.19], [1.414, 3.505, 3.441], [9.264, 1.942, 0.768], [5.352, 3.532, 0.902], [9.818, 2.617, 8.881], [0.593, 8.818, 4.022], [8.496, 4.611, 6.951], [1.101, 0.891, 2.261], [2.959, 6.26, 8.877], [3.298, 3.834, 9.311], [9.462, 4.159, 2.092], [5.789, 3.776, 7.885], [1.987, 6.157, 3.534], [1.198, 9.872, 6.644], [8.397, 7.433, 0.293], [2.079, 0.674, 4.42], [2.335, 2.039, 7.877], [4.375, 1.261, 9.467], [3.492, 1.598, 1.425], [0.28, 9.026, 0.955], [3.734, 8.781, 9.237], [9.913, 4.949, 4.792], [3.29, 8.726, 3.814], [4.598, 6.257, 3.407], [6.499, 1.958, 2.597], [3.239, 4.968, 1.495], [0.28, 5.451, 10.217], [4.048, 2.231, 5.807], [9.009, 10.171, 8.157], [5.742, 7.993, 5.106], [5.654, 6.735, 8.012], [0.62, 5.168, 7.285], [6.235, 0.481, 5.266], [0.775, 2.22, 5.818], [5.758, 10.112, 0.917], [0.834, 8.141, 8.786], [7.789, 1.935, 7.286], [8.805, 9.495, 5.677], [6.961, 2.971, 4.856], [9.85, 6.807, 2.559], [1.655, 0.445, 9.788], [6.754, 7.772, 2.604], [2.9, 9.117, 1.483], [8.325, 6.94, 4.812], [1.874, 6.998, 0.861], [3.628, 9.929, 6.135]], "Ti": [[5.21, 5.286, 1.745], [10.074, 8.864, 7.455], [7.25, 8.8, 1.115], [2.078, 6.264, 7.204], [1.953, 8.763, 5.332], [6.406, 3.873, 9.651], [4.674, 7.047, 9.486], [7.495, 0.295, 6.648], [9.619, 0.412, 1.756], [0.342, 5.184, 3.255], [9.444, 6.101, 6.293], [2.493, 1.227, 6.258], [5.506, 1.642, 1.148], [6.577, 6.566, 3.951], [2.836, 0.182, 2.659], [2.2, 5.073, 10.278], [9.137, 8.524, 4.131], [5.202, 9.914, 9.316], [2.659, 2.043, 9.723], [9.767, 3.742, 0.268], [6.93, 3.93, 6.411], [3.097, 7.284, 2.371], [1.852, 9.033, 10.114], [10.14, 7.186, 0.84], [4.865, 9.543, 4.869], [5.349, 2.16, 4.286], [0.652, 1.914, 3.979], [8.52, 1.335, 9.306]], "Zn": [[7.467, 7.065, 8.856], [7.95, 3.253, 3.023], [4.865, 6.673, 6.302], [2.849, 3.208, 2.229], [3.371, 4.978, 4.429], [10.21, 3.294, 7.149], [3.87, 3.521, 7.423]]}}, "run_times": ["melt and quench on the learned potential PET-MAD-S 1.6 (with VASP's single points, to correct its pressure), 6 runs (98 to 100 atoms): 6,895 to 12,760 s each on 4 vCPUs (AMD EPYC).", "r²SCAN+rVV10 relaxation in VASP, 6 runs (98 to 100 atoms): 2,086 to 17,630 s each on 16 vCPUs (AMD EPYC, Intel Xeon).", "r²SCAN response to a field in VASP, 4 runs (98 to 100 atoms): 967 to 3,424 s each on 16 vCPUs (AMD EPYC, Intel Xeon).", "r²SCAN+rVV10 force constants in VASP, 4 runs (98 to 100 atoms): 1,879 to 5,749 s each on 16 vCPUs (AMD EPYC, Intel Xeon).", "r²SCAN+rVV10 elastic constants in VASP, with no result: 5,291 s on 16 vCPUs (AMD EPYC).", "HSE06 levels in VASP, 4 runs (98 to 100 atoms): 270 to 951 s each on 16 vCPUs (AMD EPYC).", "r²SCAN optical spectrum in VASP, 4 runs (98 to 100 atoms): 740 to 1,263 s each on 16 vCPUs (AMD EPYC).", "r²SCAN+rVV10 elastic constants in VASP, 4 runs (98 to 100 atoms): 4,262 to 6,607 s each on 16 vCPUs (AMD EPYC)."]}